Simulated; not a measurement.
{"formula": "CrIr3", "space_group": "Pm-3m", "property": "surface energy and work function", "of": {"face": "(1 1 0)", "termination": "half a plane of Ir, with CrIr at 1.35 Å beneath it as cut"}, "method": {"name": "r²SCAN on a slab", "program": "dft", "known_error": "In our r²SCAN tests on four faces of Fe and Ni, work functions were 0.25 to 1.0 eV too low, and Fe's mean surface energy matched measurement; other magnets' are untested."}, "notes": ["The slab was started in the crystal's magnetic order, and no other was tried at the face.", "The surface stress is rough: in our test on one face of a metal, it went from 0.8 to 1.9 N/m with the mesh and the thickness.", "The moments are sizes, for each element's outermost atoms, however deep those lie. Each is within a sphere whose radius is about 0.4 of its atom's shortest bond, so a change in that bond at the face changes the value by that alone.", "The cut leaves half of one plane on each side, and a face that ends in a whole plane can have very different values.", "The cut breaks 29.3 Cr–Ir (2.69 Å) and 29.3 Ir–Ir (2.69 Å) bonds per nm², for the two new faces together.", "The slab is bare and stoichiometric. A learned potential (PET-OMat) chose its cut and starting positions, from which r²SCAN relaxed it. A reconstruction may have been missed, and no other thickness was tried.", "The values leave out spin–orbit coupling.", "The remaining notes are on the crystal's structure and ground state.", "r²SCAN can give a metal moments that are too large, or that the real one lacks, and can choose the wrong order."], "values": {"surface_energy_J_per_m2": 3.04, "work_function_eV": 4.75, "tensile_surface_stress_averaged_over_directions_N_per_m": 1.7, "outer_atoms_move_out_from_slab_middle_A": {"Ir": -0.15}, "moment_within_spheres_of_topmost_atoms_μB": {"Ir": 0.38, "Cr": 2.87}, "their_moment_within_spheres_in_the_crystal_μB": {"Ir": 0.34, "Cr": 2.33}}, "structure": {"cell": {"a": 3.806}, "sites": [["Cr", "1a", 0, 0, 0], ["Ir", "3c", 0, 0.5, 0.5]], "relaxed_in": "r²SCAN", "starting_structure": "a calculated one from the Materials Project", "slab": {"atoms": 32, "thickness_A": 10.8, "surface_cell": {"a": 5.38, "b": 7.61, "gamma": 90.0}}}, "ground_state": {"method": "r²SCAN", "program": "dft", "energy_above_hull_meV_per_atom": 0, "magnetic_order": "ferromagnetic"}, "notes_on_the_results": {"notes": ["Another cut of this face gives 3.06 J/m², as the mean of its two sides.", "Another cut of this face gives 3.19 J/m²."]}, "run_times": {"this_property": ["The learned potential PET-OMat, first guess at the structure, which DFT may not use (4 atoms): 10 s on 4 vCPUs (Intel Xeon).", "The learned potential PET-OMat, screening and relaxations of candidate slabs, 3 runs (at most 96 atoms): from 17 s (1 face) to 66 s (8 faces) on 16 vCPUs (AMD EPYC), summing to 1.8 min.", "r²SCAN relaxation in a fixed cell, 5 runs (spin-polarised, cell with vacuum): from 55 s (12 atoms, 100 k-points, 5 steps) to 12 min (32 atoms, 35 k-points, 6 steps) on 16 vCPUs (AMD EPYC), summing to 20 min.", "r²SCAN single point, 6 runs (spin-polarised): from 65 s (20 atoms, 121 k-points, cell with vacuum) to 6.0 min (32 atoms, 88 k-points, cell with vacuum) on 16 vCPUs, summing to 20 min.", "r²SCAN single point, 3 runs (4 atoms, spin-polarised): from 51 s (4,050 k-points) to 3.3 min (4,125 k-points) on 4 vCPUs, summing to 7.1 min.", "Together these used 12 vCPU-hours.", "These runs were for 5 cuts of its faces together."]}}